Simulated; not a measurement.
{"formula": "Ba3Zr2S7", "space_group": "P4_2/mnm", "property": "a calculation that gave no result", "of": "a U for most anions' p and metals' d shells, and the gap", "method": {"name": "ACBN0, starting from the crystal as relaxed in r²SCAN+rVV10", "program": "Octopus 16.4", "in_general": "ACBN0 gives most anions' p shells and most metals' filled or filling d shells a U, from their Hartree–Fock energy, self-consistently in PBEsol without spin–orbit coupling. Its orbitals aren't orthogonalised, which can change gaps by 1 eV. A magnet starts from its ground state's order, and its orbitals' states aren't searched. On 67 crystals, four magnetic, our tests missed measured gaps by 0.5 eV on average, and by up to 2.4. Our own scripts read the gaps from them."}, "notes": ["Its times may leave out other runs that it had begun."], "structure": {"cell": {"a": 7.094, "c": 25.373}, "sites": [["Ba", "4f", 0.2455, 0.2455, 0], ["Ba", "8j", 0.2624, 0.2624, 0.1813], ["Zr", "8j", 0.2506, 0.2506, 0.4002], ["S", "4e", 0, 0, 0.1111], ["S", "4e", 0, 0, 0.4176], ["S", "4g", 0.2087, 0.7913, 0], ["S", "8h", 0, 0.5, 0.0956], ["S", "8j", 0.2174, 0.2174, 0.3019]], "relaxed_in": "r²SCAN+rVV10", "starting_structure": "a measured one from the Crystallography Open Database"}, "notes_on_the_results": {"notes": ["The calculation was stopped at our limit on time or memory, which doesn't show that ACBN0 fails here."]}, "run_times": {"this_calculation": ["Octopus, PBEsol ACBN0 self-consistent DFT+U ground state, unfinished (48 atoms, 2×2×2 k-mesh, 42×42×150 real-space grid): 5.8 h on 32 vCPUs (Intel Xeon)."]}}